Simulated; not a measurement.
{"formula": "Sm4GaSbS9", "space_group": "Aea2", "property": "a calculation that gave no result", "of": "a U for most anions' p and metals' d shells, and the gap", "method": {"name": "ACBN0, starting from the crystal as relaxed in r²SCAN", "program": "Octopus 16.4", "in_general": "ACBN0 gives most anions' p shells and most metals' filled or filling d shells a U, from their Hartree–Fock energy, self-consistently in PBEsol without spin–orbit coupling. Its orbitals aren't orthogonalised, which can change gaps by 1 eV. A magnet starts from its ground state's order, and its orbitals' states aren't searched. On 67 crystals, four magnetic, our tests missed measured gaps by 0.5 eV on average, and by up to 2.4. Our own scripts read the gaps from them.", "caveats": ["Our PAW files hold the 4f electrons of Sm in the core, as those of a trivalent ion, so its 4f moments and levels are left out unless a method treats that shell by name."]}, "notes": ["Its times may leave out other runs that it had begun."], "structure": {"cell": {"a": 13.695, "b": 14.084, "c": 14.335}, "sites": [["Sm", "8b", 0.1, 0.1726, 0], ["Sm", "8b", 0.1042, 0.1105, 0.45], ["Sm", "8b", 0.1836, 0.1663, 0.7178], ["Sm", "8b", 0.1864, 0.391, 0.4904], ["Ga", "8b", 0.0917, 0.3956, 0.2271], ["Sb", "8b", 0.1137, 0.4218, 0.7636], ["S", "4a", 0, 0, 0.0067], ["S", "4a", 0, 0, 0.6375], ["S", "8b", 0.0081, 0.1922, 0.8203], ["S", "8b", 0.0692, 0.2533, 0.5752], ["S", "8b", 0.0806, 0.0927, 0.2533], ["S", "8b", 0.1001, 0.4094, 0.9342], ["S", "8b", 0.1883, 0.303, 0.1328], ["S", "8b", 0.1986, 0.4863, 0.3133], ["S", "8b", 0.2454, 0.2332, 0.3853], ["S", "8b", 0.2473, 0.0581, 0.0702]], "relaxed_in": "r²SCAN", "starting_structure": "a measured one from the Crystallography Open Database"}, "notes_on_the_results": {"notes": ["The calculation was stopped at our limit on time or memory, which doesn't show that ACBN0 fails here."]}, "run_times": {"this_calculation": ["Octopus, PBEsol ACBN0 self-consistent DFT+U ground state, unfinished (60 atoms, 2×2×2 k-mesh, 60×60×82 real-space grid): 9.8 h on 60 vCPUs (Intel Xeon)."]}}